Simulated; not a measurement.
{"formula": "Mg6Pb2Ge", "space_group": "Immm", "property": "Bader charges", "method": {"name": "r²SCAN, with Bader's analysis of the density", "program": "our DFT code", "known_error": "In our tests on over 100 crystals, our DFT code's and VASP's mean charges of an element differed by 0.01 e in the median, and by about 0.3 e at most, in perchlorates, where our DFT code's match a calculation with all the electrons."}, "notes": ["A Bader charge is not an oxidation state: in a salt it's usually smaller, and in an alloy it also counts how the atoms share the space.", "Our own script averages the atoms' charges, and gives any maximum of the density on a bond between two like atoms of a non-metal or metalloid to those atoms.", "The values leave out spin–orbit coupling.", "The remaining notes are on the crystal's structure and ground state.", "Without spin–orbit coupling, the gap in r²SCAN of a compound of Pb, Bi or Po can be far wider than the real one, as it is in PbTe and Bi₂Te₃.", "With spin–orbit coupling a gap in r²SCAN is usually too narrow, so it needn't be nearer the real one than the gap without."], "structure": {"cell": {"a": 4.722, "b": 6.686, "c": 14.139}, "sites": [["Mg", "4g", 0, 0.2634, 0], ["Mg", "8l", 0, 0.2426, 0.3404], ["Pb", "4i", 0, 0, 0.1662], ["Ge", "2c", 0.5, 0.5, 0]], "relaxed_in": "r²SCAN", "starting_structure": "a calculated one, made by putting other elements into a structure from the Materials Project or the Crystallography Open Database and relaxing it with the learned potential PET-OMat"}, "values": {"mean_charges_e": {"Mg": 1.52, "Pb": -2.99, "Ge": -3.11}, "mean_basin_volumes_Å3": {"Mg": 8.1, "Pb": 60.7, "Ge": 53.3}}, "ground_state": {"method": "r²SCAN", "program": "our DFT code", "energy_above_hull_meV_per_atom": 12, "magnetic_order": "none"}, "run_times": {"this_property": ["Our DFT code, r²SCAN single point with Bader charges (9 atoms, 200 k-points): 24 s on 4 vCPUs (Intel Xeon)."]}}